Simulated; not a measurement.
{"formula": "Pa(SO4)2Cl", "space_group": "P-3m1", "property": "spin–orbit splittings at the band edges", "method": {"name": "r²SCAN with spin–orbit coupling", "program": "dft", "known_error": "In our tests on 11 semiconductors with no atom heavier than tellurium, r²SCAN's split-off energies were typically 5% under the measured ones (in Carrier and Wei, arXiv:cond-mat/0403409), while its gaps are usually too narrow, and its spin splittings have had only one test against measurement (Sakano et al., arXiv:1205.3005)."}, "notes": ["The bands, and so the gap, were made self-consistent with spin–orbit coupling, with no atom moved.", "The crystal has an inversion, which with time reversal keeps every level twofold, so no band's spins are split.", "The remaining notes are on the crystal's structure and ground state.", "Few compounds of Pa have been made, so a missing competing phase is likelier than usual.", "Where empty 5f levels set the gap, that in r²SCAN can be far narrower than a hybrid functional's, and we haven't tested it against measurement.", "With spin–orbit coupling a gap in r²SCAN is usually too narrow, so it needn't be nearer the real one than the gap without."], "caution": "Some of these results are doubtful; see the notes after them.", "structure": {"cell": {"a": 6.018, "c": 5.535}, "sites": [["Pa", "1a", 0, 0, 0], ["S", "2d", "1/3", "2/3", 0.2475], ["Cl", "1b", 0, 0, 0.5], ["O", "2d", "1/3", "2/3", 0.5045], ["O", "6i", 0.2016, 0.7984, 0.1417]], "relaxed_in": "r²SCAN", "starting_structure": "a calculated one from the Alexandria database"}, "values": {"r²SCAN_gap_without_the_coupling_eV": 2.05, "r²SCAN_gap_with_the_coupling_eV": 1.86, "valence_top_at": "M", "conduction_bottom_at": "L", "valence_spin_splitting_meV": 0, "valence_spin_splitting_coefficient_α_eV_Å": 0, "conduction_spin_splitting_meV": 0, "conduction_spin_splitting_coefficient_α_eV_Å": 0}, "ground_state": {"method": "r²SCAN", "program": "dft", "energy_above_hull_meV_per_atom": 0, "magnetic_order": "none"}, "notes_on_the_results": {"notes": ["Without the coupling, the conduction edge at A has three levels within 230 meV. With it, the second pair of levels there lies 375 meV higher than the first, and the third 517 meV higher. The closest fit to one threefold level has a split-off energy of 398 meV. That doesn't count as a value, since they may be unrelated f levels of Pa.", "Without the coupling, the valence edge isn't a threefold level that lies clear of the other bands, so it gets no split-off energy."]}, "run_times": {"this_property": ["r²SCAN+SOC single point with band energies (12 atoms, 4×4×4 k-mesh, with a search for the band edges over many further k-points): 8 s on 16 vCPUs (AMD EPYC)."]}}